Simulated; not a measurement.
{"formula": "MgTi4Se8", "space_group": "C2/m", "property": "plasma frequency and Fermi velocity", "method": {"name": "r²SCAN", "program": "The DFT code and BoltzTraP2 26.3.1", "known_error": "In our tests on 28 metals, its plasma frequencies missed the measured ones by 13% in the median and were mostly too high, most of all in the magnets Fe and FeSn, at 1.7 and 2.6 times the measured."}, "notes": ["BoltzTraP2 interpolated the bands from 1469 irreducible k-points. The sums over the Fermi surface are at 300 K, without spin–orbit coupling. The plasma frequency is Drude's, unscreened. All electrons are taken to have one mean free path λ, which isn't calculated. Correlations that make electrons heavier are left out.", "These are the figures of the magnetic order that is given, and can change much with that order.", "The remaining notes are on the crystal's structure and ground state.", "Without a U, r²SCAN can turn an insulating sulfide or selenide with moments into a metal, as r²SCAN did GaV₄S₈ in our tests, though most such metals had no gap in HSE06 either."], "caution": "The crystal's structure or ground state is in some doubt; see the notes after the results.", "structure": {"cell": {"a": 12.485, "b": 7.224, "c": 8.889, "beta": 133.83}, "sites": [["Mg", "2a", 0, 0, 0], ["Ti", "4h", 0, 0.2617, 0.5], ["Ti", "4i", 0.259, 0, 0.5097], ["Se", "4i", 0.029, 0, 0.7268], ["Se", "4i", 0.4631, 0, 0.2575], ["Se", "8j", 0.2159, 0.2497, 0.2607]], "relaxed_in": "r²SCAN", "starting_structure": "a calculated one from the Alexandria database"}, "values": {"plasma_frequency_eV": 1.69, "rms_fermi_velocity_1e5_m_per_s": 2.17, "resistivity_times_mean_free_path_1e-16_ohm_m2": 41.0, "lowest_plasma_frequency_eV": 0.61, "highest_plasma_frequency_eV": 2.16, "resistivity_times_mean_free_path_along_best_axis_1e-16_ohm_m2": 26.6, "resistivity_times_mean_free_path_along_worst_axis_1e-16_ohm_m2": 241, "spin_polarisation_of_current_percent": 95}, "ground_state": {"method": "r²SCAN", "program": "dft", "energy_above_hull_meV_per_atom": 4, "magnetic_order": "ferromagnetic", "kind_of_order_is_decided_in_this_method": false}, "notes_on_the_results": {"notes": ["The plasma frequency is 2.16 eV along a, 1.89 along b and 0.61 normal to the ab plane, with a root mean square of 1.69.", "The resistivity times λ is 26.6 × 10⁻¹⁶ Ω m² along a, 31.9 along b and 241 normal to the ab plane, with a harmonic mean of 41.0.", "The mean plasma frequency is 1.67 eV for the majority spin and 0.26 eV for the minority spin, which add in squares. In these sums the two spins have 0.49 and 0.03 states per eV and atom, with root-mean-square velocities of 2.20 and 1.46 × 10⁵ m/s. With one relaxation time, the current's spin polarisation is 95%, in favour of the majority spin.", "The remaining notes are on the crystal's structure and ground state.", "Learned potentials relaxed some other structures of this formula and put them higher, and DFT didn't calculate them, so one may still be lower.", "The magnetic order is undecided, since the lowest states are too close to rank with confidence. DFT often gives a metal weak moments that the real one lacks, so this one's may not be real."]}, "run_times": {"this_property": ["r²SCAN single point with band energies, 9 runs (13 atoms, 360 k-points, spin-polarised): from 50 s (bands at 78 k-points) to 93 s (bands at 320 k-points) on 16 vCPUs (AMD EPYC), summing to 12 min.", "BoltzTraP2, band interpolation and Boltzmann transport, 4 runs (13 atoms): from 5 s (11 bands, 78 irreducible k-points) to 17 s (12 bands, 1,469 irreducible k-points) on 4 vCPUs (AMD EPYC), summing to 33 s.", "Together these used 3.2 vCPU-hours."]}}